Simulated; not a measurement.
{"formula": "Ag2CdSiTe4", "space_group": "I-42m", "property": "point defect", "of": {"defect": "Ag vacancy"}, "method": {"name": "DD-RSH-CAM supercell at one k-point, with the atoms held where r²SCAN+rVV10 left them after a search in PBEsol, and corrected for its size", "program": "VASP 6.6.1, with our DFT code for the band gap and the permittivities, and pydefect 0.10.1 for the correction", "known_error": "This sort of defect wasn't checked systematically, but donors' levels deeper than 0.1 eV were 0.4 eV from measured ones on average, and anion vacancies' 0.2 eV."}, "notes": ["Charges from +1 to −1 were calculated, in a supercell of 48 atoms whose images lie 11.7 Å apart. There, at one mean-value k-point, away from Γ, VASP relaxed six defect structures with PBEsol, and then, with r²SCAN+rVV10, the best at each charge that the defect held. A relaxation stops, often at its first step in the second functional, once it is predicted to gain under 4 meV more in the first or 8 meV in the second, and that gain is counted. One that runs out of steps may have up to 50 meV left. The size correction (after Kumagai and Oba) uses a static permittivity of 11.0 to 12.1 by axis.", "A shallow level's depth isn't the hybrid's own, since the model takes its mass and permittivity from the study in r²SCAN.", "The remaining notes are on the crystal's structure and ground state.", "r²SCAN+rVV10 puts Cu's and Ag's filled d levels too high, so such a compound's gap is typically 0.6 to 1.1 eV too narrow, and can close.", "With spin–orbit coupling a gap in r²SCAN+rVV10 is usually too narrow, so it needn't be nearer the real one than the gap without."], "caution": "Some of these results are doubtful; see the notes after them.", "structure": {"cell": {"a": 6.269, "c": 12.613}, "sites": [["Ag", "4d", 0, 0.5, 0.25], ["Cd", "2a", 0, 0, 0], ["Si", "2b", 0, 0, 0.5], ["Te", "8i", 0.2276, 0.2276, 0.3785]], "relaxed_in": "r²SCAN+rVV10", "starting_structure": "a calculated one, made by putting other elements into a structure from the Materials Project or the Crystallography Open Database and relaxing it with the learned potential PET-OMat"}, "values": {"host_band_gap_eV": 1.32, "stable_charges": [0, -1], "transition_levels": [{"charges": "0/-1", "above_valence_band_eV": 0.04, "below_conduction_band_eV": 1.28, "kind": "shallow acceptor"}]}, "ground_state": {"method": "r²SCAN+rVV10", "program": "our DFT code", "energy_above_hull_meV_per_atom": 13, "magnetic_order": "none"}, "notes_on_the_results": {"notes": ["VASP then ran DD-RSH-CAM on two of the defect's structures and on the perfect cell, with the atoms held. Those are the states that were stable in r²SCAN or might become so, and the hybrid hasn't tested any other charge. The valence-band top is the perfect cell's highest level, moved by r²SCAN's step from its k-point to the true top, and the gap of 1.3 eV is DD-RSH-CAM's by our DFT code. These values leave out spin–orbit coupling, which narrows the ground state's gap by 0.19 eV. DD-RSH-CAM's share of exact exchange falls from 100% at short range to 11% at long range, which is the inverse of the crystal's electronic permittivity, and is half way between at 0.4 Å.", "As the Fermi level rises through the gap, the defect's charge goes from 0 to −1. (0/−1) is shallow: no deeper state of its hole was found, and a hydrogen-like model with a calculated band mass of 0.45 free-electron masses binds it by roughly 0.044 eV. No positive state was found to be stable in the gap.", "Counting from the valence-band top, the study from r²SCAN+rVV10's energies, in HSE06's gap of 1.1 eV, has (0/−1) shallow, about 0.044 eV from the valence-band top by a hydrogen-like model.", "At a charge of −1, its 4 nearest Te (at first 2.75 Å away) move about 0.25 Å inwards.", "In DD-RSH-CAM some of the charge is in a band at a charge of 0, so that state is left out.", "These further numbers aren't settled. A state at a charge of 0 isn't counted, since some of the charge is in a band. If it is counted, then by DD-RSH-CAM's own states, at 0 and −1, (0/−1) lies 0.03 eV above the valence-band top. The energy of so spread a hole depends on the cell. At its one k-point, the perfect crystal's highest filled level lies 0.24 eV below the valence-band top, and the hole gains up to 0.17 eV by exchange with itself."]}, "run_times": {"this_property": ["Our DFT code, r²SCAN DFPT permittivity and Born charges with their ground state (8 atoms, 147 k-points, further k-points of its own for the field's response): 47 s on 16 vCPUs (AMD EPYC).", "Our DFT code, RPA@r²SCAN dielectric matrix at one q-point with its ground state (8 atoms, 4 k-points, 1,034 empty bands, 150 eV screening cutoff): 24 s on 16 vCPUs (AMD EPYC).", "Our DFT code, DD-RSH-CAM single point (8 atoms, 75 k-points): 57 s on 16 vCPUs (AMD EPYC).", "Our DFT code, DD-RSH-CAM's screened stand-in single point with band energies (8 atoms, 75 k-points, bands at 2 k-points): 97 s on 16 vCPUs (AMD EPYC).", "Our DFT code, r²SCAN single point, 2 runs (8 atoms): 8 s (36 k-points) and 8 s (147 k-points) on 4 vCPUs (AMD EPYC).", "Our DFT code, r²SCAN single point with band energies, 5 runs (8 atoms): from 7 s (5×5×5 k-mesh, bands at 11 k-points) to 16 s (5×5×5 k-mesh, bands at 61 k-points) on 4 vCPUs, summing to 55 s.", "Our DFT code, HSE06 single point with band energies (8 atoms, 75 k-points, bands at 2 k-points): 79 s on 16 vCPUs (AMD EPYC).", "Our DFT code, HSE06 single point (8 atoms, 75 k-points): 25 s on 16 vCPUs (Intel Xeon 6975P-C).", "Our DFT code, r²SCAN DFPT Γ-point phonons, permittivity and Born charges with their ground state (8 atoms, 147 k-points, further k-points of its own for the field's response): 4.5 min on 4 vCPUs (Intel Xeon 6975P-C).", "pydefect, finite-size charge corrections, 6 runs: 2 to 3 s each on 4 vCPUs, summing to 15 s.", "Its runs, timed or not, include those on the perfect crystal, and the semilocal search for the defect's structures."]}}